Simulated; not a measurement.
{"formula": "Nb4BC2", "space_group": "Cmcm", "property": "electric field gradients and quadrupole couplings", "method": {"name": "r²SCAN", "program": "dft", "known_error": "In our tests on 74 crystals, 83 quadrupole couplings of various elements lay typically 10% from the measured ones, and within 25% four times in five, though small ones can be far off."}, "notes": ["The gradients are for atoms at rest. Vzz is the tensor's principal value of largest size. A coupling is the size of eQVzz/h, for the isotope's tabulated quadrupole moment Q (Stone, IAEA, INDC(NDS)-0833, 2021). A site's number counts its element's sites in the structure's order."], "caution": "Some of these results are doubtful; see the notes after them.", "structure": {"cell": {"a": 3.206, "b": 10.261, "c": 10.736}, "sites": [["Nb", "4a", 0, 0, 0], ["Nb", "4c", 0, 0.4439, 0.25], ["Nb", "8f", 0, 0.2738, 0.6167], ["B", "4c", 0, 0.1016, 0.25], ["C", "8f", 0, 0.361, 0.0644]], "relaxed_in": "r²SCAN", "starting_structure": "a calculated one from the Alexandria database"}, "values": {"sites": {"Nb1": {"Vzz_1e21_V_per_m2": 8.2, "asymmetry": 0.02, "isotope": "93Nb", "quadrupole_coupling_size_MHz": 63.4, "highest_NQR_line_MHz": 10.6}, "Nb2": {"Vzz_1e21_V_per_m2": 3.2, "asymmetry": 0.79, "isotope": "93Nb", "quadrupole_coupling_size_MHz": 24.8, "highest_NQR_line_MHz": 3.91}, "Nb3": {"Vzz_1e21_V_per_m2": -4.79, "asymmetry": 0.14, "isotope": "93Nb", "quadrupole_coupling_size_MHz": 37.1, "highest_NQR_line_MHz": 6.17}, "B": {"Vzz_1e21_V_per_m2": 0.7, "asymmetry": 0.62, "Vzz_axis": "along c", "isotope": "11B", "quadrupole_coupling_size_MHz": 0.685, "highest_NQR_line_MHz": 0.364}, "C": {"Vzz_1e21_V_per_m2": -0.72, "asymmetry": 0.31}}}, "ground_state": {"method": "r²SCAN", "program": "dft", "energy_above_hull_meV_per_atom": 53, "magnetic_order": "none"}, "notes_on_the_results": {"notes": ["By Löwdin's projections, B's p orbital along the axis of Vzz holds 0.86 electrons, and the two across it 0.90 each on average. These counts move charge from anions to cations, so they compare only between sites with like neighbours, and to about 0.03 electron. In our tests an imbalance of under 0.2 electron followed the gradient poorly.", "At Nb1, Nb2, Nb3 and C, a coarser mesh of k-points may change the gradient by up to a quarter, or by 0.04 × 10²¹ V/m² where it is small."]}, "run_times": {"this_property": ["r²SCAN single point with electric field gradients, 2 runs (14 atoms): 7 s (576 k-points) and 10 s (1,200 k-points) on 16 vCPUs (AMD EPYC).", "r²SCAN single point (14 atoms, 576 k-points): 21 s on 16 vCPUs (Intel Xeon).", "Together these used 10 vCPU-minutes."]}}